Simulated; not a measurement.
{"formula": "V5MoAl2", "space_group": "I4/mmm", "property": "optical response and colour of a metal", "method": {"name": "r²SCAN", "program": "dft", "known_error": "In our tests on 21 metals, its reflectance near 633 nm missed the measured one by 4 percentage points in the median, but by 19 to 28 in copper, TiN and AuAl₂, and in an earlier test by 38 in VN."}, "notes": ["The spectrum is that of independent particles, without local fields or spin–orbit coupling. The free electrons' damping isn't calculated, but taken as 0.1 eV. The transitions between bands are smeared by 0.1 eV, and their lifetimes, which would smooth peaks and dips, are left out.", "A reflectance is a flat surface's at normal incidence, and the colour is that of its mirror reflection in daylight. They and ε are means over polarisations. The film is free-standing and has that mean ε, and the sunlight is AM1.5G. The sphere is far smaller than the wavelength, and a value for a range is a mean over photon energy.", "These are the figures of the magnetic order that is given, and can change much with that order. The plasma energy and colour can be far off if the moments are false.", "The lowest plasmon is taken as the first energy at which ε₁ rises through zero with an ε₂ under 2, or under 5 if that zero is sharp. The strongest peak of energy loss can lie far higher. Over 8 eV ε₁ often grazes zero, so the plasmon can be many eV wide, and another zero could have counted. Its energy hasn't been tested against measurement.", "The remaining notes are on the crystal's structure and ground state.", "r²SCAN can give a metal moments that are too large, or that the real one lacks, and can choose the wrong order."], "values": {"unscreened_plasma_energy_of_free_electrons_eV": 2.64, "least_unscreened_plasma_energy_over_polarisations_eV": 1.92, "polarisation_of_plasmon_and_onset": "across c", "lowest_plasmon_eV": 19.38, "interband_onset_eV": null, "reflectance_percent": {"450 nm": 55, "550 nm": 56, "633 nm": 64, "650 nm": 63}, "permittivity_at_633_nm": {"ε1": -1.2, "ε2": 37}, "interband_ε2": {"0.5 eV": 16, "0.75 eV": 30, "1 eV": 48, "1.25 eV": 50, "1.5 eV": 41, "2 eV": 35, "3 eV": 22, "5 eV": 9.5}, "plasmonic_quality_−ε1/ε2_at_633_nm": 0.03, "colour_CIELAB": {"L*": 81, "a*": 5, "b*": 3, "C*": 5}, "sunlight_absorbed_by_an_opaque_piece_percent": 40, "daylight_through_a_10_nm_film_percent": 16, "width_of_hyperbolic_range_eV": 0.0, "absorption_of_a_small_sphere_in_water_um2_per_um3": {"400 to 700 nm": 10, "700 to 1350 nm": 2.7}, "mean_interband_ε2_from_800_to_2500_nm": 39}, "structure": {"cell": {"a": 4.394, "c": 11.832}, "sites": [["V", "2a", 0, 0, 0], ["V", "8g", 0, 0.5, 0.1171], ["Mo", "2b", 0, 0, 0.5], ["Al", "4e", 0, 0, 0.2494]], "relaxed_in": "r²SCAN", "starting_structure": "a calculated one from the Alexandria database"}, "ground_state": {"method": "r²SCAN", "program": "dft", "energy_above_hull_meV_per_atom": 64, "magnetic_order": "antiferromagnetic"}, "notes_on_the_results": {"notes": ["The free electrons' plasma energy is 2.64 eV (2.9 across c and 1.9 along c). The plasmon is given for light polarised across c, where the crystal conducts best. That polarisation's ε₁ first rises through zero at 0.37 eV, but with an ε₂ of 29 that is too damped to count as a plasmon. The lowest zero that is sharp, or has little loss, is the plasmon at 19.38 eV.", "Up to 8 eV, the mean ε₂ of the transitions between bands has local peaks of 51 at 1.2 eV and 7.6 at 7.0 eV. For light polarised across c, the ε₂ of the transitions between bands is already over 1 at 0.3 eV, the lowest energy that is looked at, so no onset is given. A clear window, in which it stays under 1 just above the plasmon, is looked for only where the plasmon lies under 5 eV.", "At 633 nm, by axis, ε is −3.2 + 39i across c and 2.9 + 35i along c. Depending on the polarisation, it reflects 65% across c and 61% along c, a contrast of 4 points.", "The absorption of a small sphere of it in water has no strong, clear peak between 0.5 and 5 eV, but rises to 51 μm² per μm³ by 5 eV. The sphere's plasmon needs ε₁ near −3.5 and a small ε₂.", "From 2.71 eV to 3.69 eV, ε₁ is negative for one polarisation and positive for another, and that is the widest of several such stretches. But to count as hyperbolic it has to be larger in size than ε₂ in both, and no such range is 0.05 eV wide. Within that stretch it comes nearest at 3.18 eV, where ε is −1.9 + 21i across c and 2.2 + 24i along c."]}, "run_times": {"this_property": ["r²SCAN single point with independent-particle optics (8 atoms, 864 k-points, 109 bands, k·p interpolation between the k-points, spin-polarised): 4.9 min on 4 vCPUs (Intel Xeon)."]}}